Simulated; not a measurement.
{"formula": "Li2YNpO6", "space_group": "R-3", "property": "band gap", "method": {"name": "HSE06, without phonons or spin–orbit coupling, but for the values that name the coupling", "program": "dft", "known_error": "In our three tests on gaps that end in an empty f level, HSE06 without spin–orbit coupling lay 0 to 1.1 eV above the measured optical gap."}, "notes": ["HSE06's band edges were sought on its k-mesh, at points where the ground state's bands lie at or near their edges, and where its own levels pointed to a narrower gap. So a place that symmetry doesn't fix is usually taken from those bands, and is only rough.", "The change that spin–orbit coupling makes to the gap is from HSE06 made self-consistent with it.", "Coordinates of k are in the reciprocal axes of the conventional cell."], "structure": {"cell": {"a": 5.306, "c": 15.391}, "sites": [["Li", "6c", 0, 0, 0.2032], ["Y", "3a", 0, 0, 0], ["Np", "3b", 0, 0, 0.5], ["O", "18f", 0.008, 0.3613, 0.2389]], "relaxed_in": "r²SCAN", "starting_structure": "a calculated one from the Alexandria database"}, "values": {"band_gap_eV": 3.15, "gap_type": "indirect, but nearly direct", "valence_top_at": "near k = (0.28, −0.06, 0.41)", "conduction_bottom_at": "zone-boundary point k = (0.5, 0, 0.5)", "least_direct_gap_eV": 3.16, "least_direct_gap_at": "near k = (0.28, −0.06, 0.41)", "band_gap_with_spin_orbit_eV": 2.81, "gap_type_with_spin_orbit": "indirect", "least_direct_gap_with_spin_orbit_eV": 2.84}, "ground_state": {"method": "r²SCAN", "program": "dft", "energy_above_hull_meV_per_atom": 62, "band_gap_eV": 1.44, "band_gap_with_spin_orbit_eV": 1.15, "magnetic_order": "none"}, "run_times": {"this_property": ["HSE06 single point with band energies, 2 runs (10 atoms): 22 s (50 k-points, bands at 3 k-points) and 81 s (5×5×5 k-mesh, bands at 6 k-points) on 16 vCPUs (Intel Xeon).", "HSE06+SOC single point with band energies (10 atoms, 50 k-points, bands at 3 k-points): 2.3 min on 16 vCPUs (Intel Xeon).", "Together these used 64 vCPU-minutes."]}}